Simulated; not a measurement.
{"material": "amorphous ScYO₃ on 4H-SiC", "family": "amorphous insulators on GaN and silicon carbide", "design": {"channel": "4H-SiC", "host": "Y", "guest": "Sc", "share": 0.5, "nitrogen": 0}, "what": "one periodic stack of amorphous ScYO₃ and 4H-SiC(0001), with two interfaces", "formula": "Sc19Y19C120H24O69Si120", "method": "Quenched from the melt with the learned potential PET-MAD, and partly relaxed in r²SCAN with the channel's inner planes held. The barriers use this stack's line-up, HSE06 edges for the channel, and dielectric-dependent PBE0 edges for the vibrating glass. The channel is two mirrored halves, whose backs are capped with hydrogen and face each other across a gap.", "check_against_measurements": {"summary": "Barriers for holes were compared with 18 photoemission values from three groups, mostly of simple oxides on GaN. A change of insulator within one group's values was 0.63 eV off, against 1.03 eV for predicting no change, but among the metal oxides alone it was hardly better than predicting no change. Barriers for electrons failed the same check (1.6 eV off, no better than no change), and oxynitrides, the interface's own dipole and the other properties are unchecked.", "properties": {"barrier for holes": {"bar": "missed, with an error in a change of 0.63 eV, where 0.5 was allowed and predicting no change gives 1.03", "least_change_taken_as_resolved": "0.65 eV"}}, "failed": {"barrier for electrons": "an error in a change of 1.63 eV, against a bar of 0.50 and 1.60 for predicting no change"}}, "known_limit": "Against 12 measured cases on GaN and SiC, ten of this method's conduction edges were within about 0.8 eV, as often high as low. MgO's was about 3 eV too low, and that of an oxide of Al and Ti 1.5 eV too high. So a change in the barrier for electrons between insulators was no better than predicting none.", "caveats": ["By our own rule, a cell is partly crystallised if its cations' strongest Bragg peak is over half a perfect crystal's. Glassy ones have 0.15 to 0.4 of it, and some lie between.", "The hybrid's gaps of these glasses can miss those of real films by about 2 eV either way. Silica's is 9.9 eV against a measured 8.9 (Afanas'ev and Stesmans, 2000), and MgO's barriers on GaN are 2.3 eV for holes and 0.1 for electrons, against a measured 1.2 and 2.8 (Supardan and colleagues, 2019)."], "quench_ps": 13.8, "partly_crystallised": false, "strongest_bragg_peak_of_the_cations": 0.392, "barriers_ev": {"electrons": 0.291, "holes": 2.452}, "r2scan_gap_at_one_k_point_ev": 2.735, "largest_force_left_ev_angstrom": 0.143, "structure_from_learned_potential": {"lattice_angstrom": [[9.228, 5.328, 0.0], [-9.228, 5.328, 0.0], [0.0, 0.0, 44.41]], "sites_fractional": [["Si", 0.9992, 0.4995, 0.6176], ["Si", 0.1635, 0.8314, 0.6184], ["Si", 0.0015, 0.0006, 0.6173], ["Si", 0.1672, 0.3301, 0.617], ["Si", 0.3331, 0.6641, 0.6175], ["Si", 0.3438, 0.1648, 0.6166], ["Si", 0.4986, 0.4974, 0.6176], ["Si", 0.6668, 0.8299, 0.618], ["Si", 0.497, 0.9917, 0.6168], ["Si", 0.6676, 0.3348, 0.6162], ["Si", 0.8315, 0.6656, 0.6171], ["Si", 0.8259, 0.1621, 0.6177], ["C", 0.1666, 0.6657, 0.6038], ["C", 0.332, 0.9943, 0.603], ["C", 0.1717, 0.1657, 0.6037], ["C", 0.3313, 0.4977, 0.6032], ["C", 0.4997, 0.8284, 0.6028], ["C", 0.502, 0.3339, 0.6023], ["C", 0.6653, 0.6641, 0.6031], ["C", 0.8333, 0.9989, 0.6037], ["C", 0.6619, 0.1637, 0.6029], ["C", 0.8348, 0.5004, 0.6028], ["C", 0.9987, 0.8328, 0.6033], ["C", 0.9985, 0.3304, 0.6042], ["Si", 0.1667, 0.6667, 0.5609], ["Si", 0.3329, 0.9987, 0.5605], ["Si", 0.1677, 0.1666, 0.5607], ["Si", 0.3329, 0.4998, 0.5606], ["Si", 0.4998, 0.8323, 0.5605], ["Si", 0.5003, 0.3336, 0.5602], ["Si", 0.6663, 0.6663, 0.5607], ["Si", 0.8331, 0.9996, 0.5609], ["Si", 0.6656, 0.166, 0.5605], ["Si", 0.8337, 0.5003, 0.5604], ["Si", 0.9997, 0.8333, 0.5607], ["Si", 0.9997, 0.3329, 0.5609], ["C", 0.1667, 0.5, 0.5463], ["C", 0.3333, 0.8333, 0.5463], ["C", 0.1667, 1.0, 0.5463], ["C", 0.3333, 0.3333, 0.5463], ["C", 0.5, 0.6667, 0.5463], ["C", 0.5, 0.1667, 0.5463], ["C", 0.6667, 0.5, 0.5463], ["C", 0.8333, 0.8333, 0.5463], ["C", 0.6667, 1.0, 0.5463], ["C", 0.8333, 0.3333, 0.5463], ["C", 0.0, 0.6667, 0.5463], ["C", 0.0, 0.1667, 0.5463], ["Si", 0.1667, 0.5, 0.5037], ["Si", 0.3333, 0.8333, 0.5037], ["Si", 0.1667, 1.0, 0.5037], ["Si", 0.3333, 0.3333, 0.5037], ["Si", 0.5, 0.6667, 0.5037], ["Si", 0.5, 0.1667, 0.5037], ["Si", 0.6667, 0.5, 0.5037], ["Si", 0.8333, 0.8333, 0.5037], ["Si", 0.6667, 1.0, 0.5037], ["Si", 0.8333, 0.3333, 0.5037], ["Si", 0.0, 0.6667, 0.5037], ["Si", 0.0, 0.1667, 0.5037], ["C", 0.1667, 0.6667, 0.4895], ["C", 0.3333, 0.0, 0.4895], ["C", 0.1667, 0.1667, 0.4895], ["C", 0.3333, 0.5, 0.4895], ["C", 0.5, 0.8333, 0.4895], ["C", 0.5, 0.3333, 0.4895], ["C", 0.6667, 0.6667, 0.4895], ["C", 0.8333, 0.0, 0.4895], ["C", 0.6667, 0.1667, 0.4895], ["C", 0.8333, 0.5, 0.4895], ["C", 0.0, 0.8333, 0.4895], ["C", 0.0, 0.3333, 0.4895], ["Si", 0.1667, 0.6667, 0.447], ["Si", 0.3333, 0.0, 0.447], ["Si", 0.1667, 0.1667, 0.447], ["Si", 0.3333, 0.5, 0.447], ["Si", 0.5, 0.8333, 0.447], ["Si", 0.5, 0.3333, 0.447], ["Si", 0.6667, 0.6667, 0.447], ["Si", 0.8333, 0.0, 0.447], ["Si", 0.6667, 0.1667, 0.447], ["Si", 0.8333, 0.5, 0.447], ["Si", 0.0, 0.8333, 0.447], ["Si", 0.0, 0.3333, 0.447], ["C", 1.0, 0.5, 0.4329], ["C", 0.1667, 0.8333, 0.4329], ["C", 0.0, 0.0, 0.4329], ["C", 0.1667, 0.3333, 0.4329], ["C", 0.3333, 0.6667, 0.4329], ["C", 0.3333, 0.1667, 0.4329], ["C", 0.5, 0.5, 0.4329], ["C", 0.6667, 0.8333, 0.4329], ["C", 0.5, 1.0, 0.4329], ["C", 0.6667, 0.3333, 0.4329], ["C", 0.8333, 0.6667, 0.4329], ["C", 0.8333, 0.1667, 0.4329], ["Si", 1.0, 0.5, 0.3903], ["Si", 0.1667, 0.8333, 0.3903], ["Si", 0.0, 0.0, 0.3903], ["Si", 0.1667, 0.3333, 0.3903], ["Si", 0.3333, 0.6667, 0.3903], ["Si", 0.3333, 0.1667, 0.3903], ["Si", 0.5, 0.5, 0.3903], ["Si", 0.6667, 0.8333, 0.3903], ["Si", 0.5, 1.0, 0.3903], ["Si", 0.6667, 0.3333, 0.3903], ["Si", 0.8333, 0.6667, 0.3903], ["Si", 0.8333, 0.1667, 0.3903], ["C", 0.1667, 0.6667, 0.3761], ["C", 0.3333, 0.0, 0.3761], ["C", 0.1667, 0.1667, 0.3761], ["C", 0.3333, 0.5, 0.3761], ["C", 0.5, 0.8333, 0.3761], ["C", 0.5, 0.3333, 0.3761], ["C", 0.6667, 0.6667, 0.3761], ["C", 0.8333, 0.0, 0.3761], ["C", 0.6667, 0.1667, 0.3761], ["C", 0.8333, 0.5, 0.3761], ["C", 0.0, 0.8333, 0.3761], ["C", 0.0, 0.3333, 0.3761], ["H", 0.1667, 0.6667, 0.352], ["H", 0.3333, 0.0, 0.352], ["H", 0.1667, 0.1667, 0.352], ["H", 0.3333, 0.5, 0.352], ["H", 0.5, 0.8333, 0.352], ["H", 0.5, 0.3333, 0.352], ["H", 0.6667, 0.6667, 0.352], ["H", 0.8333, 0.0, 0.352], ["H", 0.6667, 0.1667, 0.352], ["H", 0.8333, 0.5, 0.352], ["H", 0.0, 0.8333, 0.352], ["H", 0.0, 0.3333, 0.352], ["Si", 0.9991, 0.5052, 0.0], ["Si", 0.1693, 0.8412, 0.0011], ["Si", 0.9998, 0.0007, 0.998], ["Si", 0.1669, 0.3384, 0.9985], ["Si", 0.3347, 0.6715, 0.0007], ["Si", 0.3354, 0.1731, 0.9988], ["Si", 0.5047, 0.5063, 0.9995], ["Si", 0.6676, 0.8422, 0.0005], ["Si", 0.499, 0.0047, 0.0014], ["Si", 0.6689, 0.3372, 0.9996], ["Si", 0.8359, 0.6721, 0.0009], ["Si", 0.8358, 0.1724, 0.9985], ["C", 0.1682, 0.6717, 0.0141], ["C", 0.3342, 0.0073, 0.0149], ["C", 0.1663, 0.1698, 0.0122], ["C", 0.3356, 0.5036, 0.0132], ["C", 0.4995, 0.8373, 0.0149], ["C", 0.5021, 0.3385, 0.0135], ["C", 0.6682, 0.6729, 0.0139], ["C", 0.8366, 0.0055, 0.0135], ["C", 0.6687, 0.1709, 0.0137], ["C", 0.8326, 0.5034, 0.0144], ["C", 0.0014, 0.8378, 0.0144], ["C", 0.0016, 0.3382, 0.0136], ["Si", 0.1669, 0.6674, 0.0567], ["Si", 0.3334, 0.0016, 0.057], ["Si", 0.1662, 0.1669, 0.0558], ["Si", 0.3336, 0.5003, 0.0564], ["Si", 0.4998, 0.8338, 0.0571], ["Si", 0.5003, 0.3341, 0.0564], ["Si", 0.6667, 0.6675, 0.0566], ["Si", 0.8344, 0.0012, 0.0563], ["Si", 0.6674, 0.1677, 0.0565], ["Si", 0.833, 0.5002, 0.0568], ["Si", 0.0002, 0.8344, 0.0568], ["Si", 0.0002, 0.3338, 0.0562], ["C", 0.1667, 0.5, 0.0707], ["C", 0.3333, 0.8333, 0.0707], ["C", 0.1667, 1.0, 0.0707], ["C", 0.3333, 0.3333, 0.0707], ["C", 0.5, 0.6667, 0.0707], ["C", 0.5, 0.1667, 0.0707], ["C", 0.6667, 0.5, 0.0707], ["C", 0.8333, 0.8333, 0.0707], ["C", 0.6667, 1.0, 0.0707], ["C", 0.8333, 0.3333, 0.0707], ["C", 0.0, 0.6667, 0.0707], ["C", 0.0, 0.1667, 0.0707], ["Si", 0.1667, 0.5, 0.1134], ["Si", 0.3333, 0.8333, 0.1134], ["Si", 0.1667, 1.0, 0.1134], ["Si", 0.3333, 0.3333, 0.1134], ["Si", 0.5, 0.6667, 0.1134], ["Si", 0.5, 0.1667, 0.1134], ["Si", 0.6667, 0.5, 0.1134], ["Si", 0.8333, 0.8333, 0.1134], ["Si", 0.6667, 1.0, 0.1134], ["Si", 0.8333, 0.3333, 0.1134], ["Si", 0.0, 0.6667, 0.1134], ["Si", 0.0, 0.1667, 0.1134], ["C", 0.1667, 0.6667, 0.1276], ["C", 0.3333, 0.0, 0.1276], ["C", 0.1667, 0.1667, 0.1276], ["C", 0.3333, 0.5, 0.1276], ["C", 0.5, 0.8333, 0.1276], ["C", 0.5, 0.3333, 0.1276], ["C", 0.6667, 0.6667, 0.1276], ["C", 0.8333, 0.0, 0.1276], ["C", 0.6667, 0.1667, 0.1276], ["C", 0.8333, 0.5, 0.1276], ["C", 0.0, 0.8333, 0.1276], ["C", 0.0, 0.3333, 0.1276], ["Si", 0.1667, 0.6667, 0.1701], ["Si", 0.3333, 0.0, 0.1701], ["Si", 0.1667, 0.1667, 0.1701], ["Si", 0.3333, 0.5, 0.1701], ["Si", 0.5, 0.8333, 0.1701], ["Si", 0.5, 0.3333, 0.1701], ["Si", 0.6667, 0.6667, 0.1701], ["Si", 0.8333, 0.0, 0.1701], ["Si", 0.6667, 0.1667, 0.1701], ["Si", 0.8333, 0.5, 0.1701], ["Si", 0.0, 0.8333, 0.1701], ["Si", 0.0, 0.3333, 0.1701], ["C", 1.0, 0.5, 0.1841], ["C", 0.1667, 0.8333, 0.1841], ["C", 0.0, 0.0, 0.1841], ["C", 0.1667, 0.3333, 0.1841], ["C", 0.3333, 0.6667, 0.1841], ["C", 0.3333, 0.1667, 0.1841], ["C", 0.5, 0.5, 0.1841], ["C", 0.6667, 0.8333, 0.1841], ["C", 0.5, 1.0, 0.1841], ["C", 0.6667, 0.3333, 0.1841], ["C", 0.8333, 0.6667, 0.1841], ["C", 0.8333, 0.1667, 0.1841], ["Si", 1.0, 0.5, 0.2268], ["Si", 0.1667, 0.8333, 0.2268], ["Si", 0.0, 0.0, 0.2268], ["Si", 0.1667, 0.3333, 0.2268], ["Si", 0.3333, 0.6667, 0.2268], ["Si", 0.3333, 0.1667, 0.2268], ["Si", 0.5, 0.5, 0.2268], ["Si", 0.6667, 0.8333, 0.2268], ["Si", 0.5, 1.0, 0.2268], ["Si", 0.6667, 0.3333, 0.2268], ["Si", 0.8333, 0.6667, 0.2268], ["Si", 0.8333, 0.1667, 0.2268], ["C", 0.1667, 0.6667, 0.241], ["C", 0.3333, 0.0, 0.241], ["C", 0.1667, 0.1667, 0.241], ["C", 0.3333, 0.5, 0.241], ["C", 0.5, 0.8333, 0.241], ["C", 0.5, 0.3333, 0.241], ["C", 0.6667, 0.6667, 0.241], ["C", 0.8333, 0.0, 0.241], ["C", 0.6667, 0.1667, 0.241], ["C", 0.8333, 0.5, 0.241], ["C", 0.0, 0.8333, 0.241], ["C", 0.0, 0.3333, 0.241], ["H", 0.1667, 0.6667, 0.2651], ["H", 0.3333, 0.0, 0.2651], ["H", 0.1667, 0.1667, 0.2651], ["H", 0.3333, 0.5, 0.2651], ["H", 0.5, 0.8333, 0.2651], ["H", 0.5, 0.3333, 0.2651], ["H", 0.6667, 0.6667, 0.2651], ["H", 0.8333, 0.0, 0.2651], ["H", 0.6667, 0.1667, 0.2651], ["H", 0.8333, 0.5, 0.2651], ["H", 0.0, 0.8333, 0.2651], ["H", 0.0, 0.3333, 0.2651], ["O", 0.7628, 0.783, 0.8169], ["Sc", 0.1539, 0.098, 0.8699], ["Sc", 0.4809, 0.2935, 0.8671], ["O", 0.6671, 0.3386, 0.9621], ["Y", 0.5815, 0.9844, 0.8679], ["O", 0.6624, 0.8272, 0.6545], ["O", 0.215, 0.7485, 0.8392], ["O", 0.1684, 0.504, 0.7053], ["O", 0.071, 0.4569, 0.8798], ["Y", 0.8439, 0.0231, 0.931], ["O", 0.9777, 0.65, 0.7056], ["O", 0.9959, 0.5117, 0.9639], ["O", 0.4843, 0.4895, 0.6538], ["O", 0.8532, 0.5642, 0.7711], ["Y", 0.745, 0.7064, 0.8672], ["Y", 0.2999, 0.3129, 0.9249], ["O", 0.3042, 0.806, 0.7745], ["Sc", 0.3431, 0.4854, 0.6827], ["O", 0.8452, 0.6067, 0.9022], ["O", 0.9728, 0.1758, 0.7208], ["O", 0.8088, 0.163, 0.654], ["Sc", 0.4563, 0.9454, 0.7428], ["O", 0.1475, 0.7101, 0.914], ["Sc", 0.6403, 0.6728, 0.7362], ["Y", 0.3735, 0.368, 0.8131], ["O", 0.6713, 0.3452, 0.6531], ["O", 0.6598, 0.852, 0.9639], ["O", 0.4711, 0.643, 0.7119], ["O", 0.5386, 0.7603, 0.8569], ["Sc", 0.8697, 0.4171, 0.7475], ["O", 0.4745, 0.1366, 0.7299], ["Y", 0.0052, 0.2741, 0.7927], ["O", 0.0166, 0.0108, 0.6544], ["O", 0.0067, 0.879, 0.8775], ["O", 0.6507, 0.4996, 0.7176], ["Y", 0.0053, 0.81, 0.9297], ["Sc", 0.9649, 0.2396, 0.8674], ["O", 0.3339, 0.798, 0.7124], ["O", 0.7954, 0.2245, 0.7702], ["O", 0.5924, 0.1963, 0.8561], ["O", 0.586, 0.4924, 0.8428], ["Sc", 0.714, 0.55, 0.8036], ["Sc", 0.7052, 0.5113, 0.9359], ["O", 0.4582, 0.9555, 0.9075], ["Sc", 0.5186, 0.8281, 0.6817], ["O", 0.7891, 0.0912, 0.8879], ["Sc", 0.2106, 0.1556, 0.6762], ["Y", 0.4994, 0.1609, 0.9311], ["O", 0.5538, 0.5608, 0.7758], ["O", 0.3139, 0.1433, 0.8362], ["O", 0.3042, 0.3566, 0.863], ["Y", 0.1202, 0.4878, 0.9305], ["Y", 0.9535, 0.8377, 0.689], ["O", 0.3333, 0.662, 0.6555], ["Sc", 0.7827, 0.0169, 0.74], ["Sc", 0.3232, 0.8312, 0.939], ["O", 0.1736, 0.35, 0.9615], ["Y", 0.3134, 0.5684, 0.8624], ["O", 0.3154, 0.1359, 0.8992], ["Sc", 0.6796, 0.2164, 0.8121], ["Sc", 0.1173, 0.1401, 0.7403], ["O", 0.0678, 0.4863, 0.7684], ["Sc", 0.5287, 0.6826, 0.9367], ["Y", 0.3232, 0.9602, 0.8165], ["O", 0.3476, 0.5498, 0.9121], ["O", 0.8283, 0.6648, 0.6541], ["O", 0.4835, 0.0016, 0.965], ["O", 0.3316, 0.552, 0.8124], ["O", 0.4939, 0.9751, 0.6538], ["O", 0.8797, 0.2842, 0.8294], ["O", 0.8004, 0.3365, 0.7059], ["O", 0.838, 0.1717, 0.9619], ["O", 0.8394, 0.6737, 0.9639], ["Y", 0.0626, 0.6724, 0.7949], ["O", 0.1524, 0.8251, 0.6552], ["O", 0.1685, 0.3216, 0.6551], ["Y", 0.9763, 0.3092, 0.6836], ["O", 0.8112, 0.854, 0.7231], ["O", 0.2995, 0.3073, 0.71], ["O", 0.1758, 0.854, 0.9642], ["O", 0.5189, 0.5169, 0.9615], ["Y", 0.4745, 0.3295, 0.7449], ["Y", 0.5435, 0.7623, 0.8056], ["O", 0.1394, 0.0162, 0.7105], ["O", 0.7095, 0.7698, 0.9122], ["O", 0.6262, 0.0033, 0.7103], ["O", 0.9979, 0.5028, 0.655], ["O", 0.5527, 0.9928, 0.8152], ["O", 0.3674, 0.1609, 0.6534], ["O", 0.1069, 0.8979, 0.7969], ["O", 0.027, 0.1327, 0.8353], ["O", 0.8917, 0.6159, 0.8315], ["O", 0.5746, 0.3204, 0.7928], ["Sc", 0.1567, 0.676, 0.6833], ["O", 0.3397, 0.677, 0.9628], ["Y", 0.2881, 0.6141, 0.7461], ["Y", 0.5846, 0.1601, 0.6844], ["Y", 0.0276, 0.6434, 0.8701], ["O", 0.0705, 0.186, 0.9025], ["O", 0.945, 0.0559, 0.7739], ["O", 0.9924, 0.9841, 0.9607], ["O", 0.2529, 0.279, 0.7716], ["Sc", 0.9625, 0.9501, 0.8091], ["Sc", 0.7899, 0.5039, 0.6842], ["O", 0.5409, 0.3773, 0.9097], ["O", 0.5869, 0.8457, 0.759], ["O", 0.3453, 0.1851, 0.9617]]}, "structure_after_r2scan": {"lattice_angstrom": [[9.228, 5.328, 0.0], [-9.228, 5.328, 0.0], [0.0, 0.0, 44.41]], "sites_fractional": [["Si", 0.9984, 0.4983, 0.6175], ["Si", 0.1629, 0.831, 0.6181], ["Si", 0.0005, 0.9997, 0.6169], ["Si", 0.1662, 0.329, 0.6168], ["Si", 0.3325, 0.6635, 0.6173], ["Si", 0.343, 0.164, 0.6164], ["Si", 0.4981, 0.4965, 0.6174], ["Si", 0.6666, 0.8291, 0.6179], ["Si", 0.4966, 0.9913, 0.6167], ["Si", 0.6669, 0.3339, 0.6163], ["Si", 0.8302, 0.6638, 0.6168], ["Si", 0.8251, 0.161, 0.6177], ["C", 0.1659, 0.665, 0.6038], ["C", 0.3317, 0.9939, 0.6029], ["C", 0.171, 0.1649, 0.6035], ["C", 0.3308, 0.497, 0.6032], ["C", 0.4996, 0.8281, 0.6029], ["C", 0.5016, 0.3332, 0.6023], ["C", 0.6646, 0.6633, 0.603], ["C", 0.8326, 0.9982, 0.6036], ["C", 0.6616, 0.1631, 0.603], ["C", 0.8341, 0.4991, 0.6028], ["C", 0.9977, 0.8317, 0.6032], ["C", 0.9977, 0.3294, 0.6042], ["Si", 0.1666, 0.6665, 0.5608], ["Si", 0.3329, 0.9986, 0.5604], ["Si", 0.1678, 0.1665, 0.5606], ["Si", 0.3328, 0.4996, 0.5605], ["Si", 0.4998, 0.8322, 0.5605], ["Si", 0.5004, 0.3335, 0.5602], ["Si", 0.6661, 0.6661, 0.5606], ["Si", 0.8329, 0.9994, 0.5608], ["Si", 0.6654, 0.1658, 0.5605], ["Si", 0.8335, 0.5, 0.5604], ["Si", 0.9995, 0.833, 0.5606], ["Si", 0.9995, 0.3327, 0.5609], ["C", 0.1667, 0.5, 0.5463], ["C", 0.3333, 0.8333, 0.5463], ["C", 0.1667, 1.0, 0.5463], ["C", 0.3333, 0.3333, 0.5463], ["C", 0.5, 0.6667, 0.5463], ["C", 0.5, 0.1667, 0.5463], ["C", 0.6667, 0.5, 0.5463], ["C", 0.8333, 0.8333, 0.5463], ["C", 0.6667, 1.0, 0.5463], ["C", 0.8333, 0.3333, 0.5463], ["C", 0.0, 0.6667, 0.5463], ["C", 0.0, 0.1667, 0.5463], ["Si", 0.1667, 0.5, 0.5037], ["Si", 0.3333, 0.8333, 0.5037], ["Si", 0.1667, 1.0, 0.5037], ["Si", 0.3333, 0.3333, 0.5037], ["Si", 0.5, 0.6667, 0.5037], ["Si", 0.5, 0.1667, 0.5037], ["Si", 0.6667, 0.5, 0.5037], ["Si", 0.8333, 0.8333, 0.5037], ["Si", 0.6667, 1.0, 0.5037], ["Si", 0.8333, 0.3333, 0.5037], ["Si", 0.0, 0.6667, 0.5037], ["Si", 0.0, 0.1667, 0.5037], ["C", 0.1667, 0.6667, 0.4895], ["C", 0.3333, 0.0, 0.4895], ["C", 0.1667, 0.1667, 0.4895], ["C", 0.3333, 0.5, 0.4895], ["C", 0.5, 0.8333, 0.4895], ["C", 0.5, 0.3333, 0.4895], ["C", 0.6667, 0.6667, 0.4895], ["C", 0.8333, 0.0, 0.4895], ["C", 0.6667, 0.1667, 0.4895], ["C", 0.8333, 0.5, 0.4895], ["C", 0.0, 0.8333, 0.4895], ["C", 0.0, 0.3333, 0.4895], ["Si", 0.1667, 0.6667, 0.447], ["Si", 0.3333, 0.0, 0.447], ["Si", 0.1667, 0.1667, 0.447], ["Si", 0.3333, 0.5, 0.447], ["Si", 0.5, 0.8333, 0.447], ["Si", 0.5, 0.3333, 0.447], ["Si", 0.6667, 0.6667, 0.447], ["Si", 0.8333, 0.0, 0.447], ["Si", 0.6667, 0.1667, 0.447], ["Si", 0.8333, 0.5, 0.447], ["Si", 0.0, 0.8333, 0.447], ["Si", 0.0, 0.3333, 0.447], ["C", 1.0, 0.5, 0.4329], ["C", 0.1667, 0.8333, 0.4329], ["C", 0.0, 0.0, 0.4329], ["C", 0.1667, 0.3333, 0.4329], ["C", 0.3333, 0.6667, 0.4329], ["C", 0.3333, 0.1667, 0.4329], ["C", 0.5, 0.5, 0.4329], ["C", 0.6667, 0.8333, 0.4329], ["C", 0.5, 1.0, 0.4329], ["C", 0.6667, 0.3333, 0.4329], ["C", 0.8333, 0.6667, 0.4329], ["C", 0.8333, 0.1667, 0.4329], ["Si", 1.0, 0.5, 0.3903], ["Si", 0.1667, 0.8333, 0.3903], ["Si", 0.0, 0.0, 0.3903], ["Si", 0.1667, 0.3333, 0.3903], ["Si", 0.3333, 0.6667, 0.3903], ["Si", 0.3333, 0.1667, 0.3903], ["Si", 0.5, 0.5, 0.3903], ["Si", 0.6667, 0.8333, 0.3903], ["Si", 0.5, 1.0, 0.3903], ["Si", 0.6667, 0.3333, 0.3903], ["Si", 0.8333, 0.6667, 0.3903], ["Si", 0.8333, 0.1667, 0.3903], ["C", 0.1667, 0.6667, 0.3761], ["C", 0.3333, 0.0, 0.3761], ["C", 0.1667, 0.1667, 0.3761], ["C", 0.3333, 0.5, 0.3761], ["C", 0.5, 0.8333, 0.3761], ["C", 0.5, 0.3333, 0.3761], ["C", 0.6667, 0.6667, 0.3761], ["C", 0.8333, 0.0, 0.3761], ["C", 0.6667, 0.1667, 0.3761], ["C", 0.8333, 0.5, 0.3761], ["C", 0.0, 0.8333, 0.3761], ["C", 0.0, 0.3333, 0.3761], ["H", 0.1667, 0.6667, 0.352], ["H", 0.3333, 0.0, 0.352], ["H", 0.1667, 0.1667, 0.352], ["H", 0.3333, 0.5, 0.352], ["H", 0.5, 0.8333, 0.352], ["H", 0.5, 0.3333, 0.352], ["H", 0.6667, 0.6667, 0.352], ["H", 0.8333, 0.0, 0.352], ["H", 0.6667, 0.1667, 0.352], ["H", 0.8333, 0.5, 0.352], ["H", 0.0, 0.8333, 0.352], ["H", 0.0, 0.3333, 0.352], ["Si", 0.9986, 0.5032, 0.0002], ["Si", 0.1683, 0.8384, 0.0013], ["Si", 0.9995, 0.9977, 0.9981], ["Si", 0.1662, 0.3353, 0.9988], ["Si", 0.3335, 0.6689, 0.001], ["Si", 0.3351, 0.1704, 0.9991], ["Si", 0.5032, 0.5032, 1.0], ["Si", 0.6666, 0.8391, 0.0003], ["Si", 0.4983, 0.0021, 0.0016], ["Si", 0.6684, 0.336, 0.9996], ["Si", 0.8351, 0.6692, 0.0011], ["Si", 0.8354, 0.1703, 0.9983], ["C", 0.1676, 0.6698, 0.0142], ["C", 0.3335, 0.0048, 0.0149], ["C", 0.166, 0.1674, 0.0123], ["C", 0.3346, 0.5014, 0.0134], ["C", 0.4993, 0.8351, 0.0148], ["C", 0.5015, 0.3363, 0.0136], ["C", 0.6677, 0.6707, 0.0138], ["C", 0.8357, 0.0031, 0.0133], ["C", 0.6682, 0.1692, 0.0135], ["C", 0.8323, 0.5015, 0.0145], ["C", 0.0007, 0.8353, 0.0144], ["C", 0.001, 0.3361, 0.0135], ["Si", 0.1668, 0.667, 0.0567], ["Si", 0.3331, 0.0011, 0.057], ["Si", 0.1661, 0.1663, 0.0558], ["Si", 0.3334, 0.5, 0.0564], ["Si", 0.4997, 0.8334, 0.057], ["Si", 0.5002, 0.3338, 0.0564], ["Si", 0.6667, 0.6672, 0.0566], ["Si", 0.8342, 0.0007, 0.0561], ["Si", 0.6673, 0.1674, 0.0563], ["Si", 0.8328, 0.4997, 0.0568], ["Si", 0.0, 0.8339, 0.0568], ["Si", 1.0, 0.3333, 0.0562], ["C", 0.1667, 0.5, 0.0707], ["C", 0.3333, 0.8333, 0.0707], ["C", 0.1667, 1.0, 0.0707], ["C", 0.3333, 0.3333, 0.0707], ["C", 0.5, 0.6667, 0.0707], ["C", 0.5, 0.1667, 0.0707], ["C", 0.6667, 0.5, 0.0707], ["C", 0.8333, 0.8333, 0.0707], ["C", 0.6667, 1.0, 0.0707], ["C", 0.8333, 0.3333, 0.0707], ["C", 0.0, 0.6667, 0.0707], ["C", 0.0, 0.1667, 0.0707], ["Si", 0.1667, 0.5, 0.1134], ["Si", 0.3333, 0.8333, 0.1134], ["Si", 0.1667, 1.0, 0.1134], ["Si", 0.3333, 0.3333, 0.1134], ["Si", 0.5, 0.6667, 0.1134], ["Si", 0.5, 0.1667, 0.1134], ["Si", 0.6667, 0.5, 0.1134], ["Si", 0.8333, 0.8333, 0.1134], ["Si", 0.6667, 1.0, 0.1134], ["Si", 0.8333, 0.3333, 0.1134], ["Si", 0.0, 0.6667, 0.1134], ["Si", 0.0, 0.1667, 0.1134], ["C", 0.1667, 0.6667, 0.1276], ["C", 0.3333, 0.0, 0.1276], ["C", 0.1667, 0.1667, 0.1276], ["C", 0.3333, 0.5, 0.1276], ["C", 0.5, 0.8333, 0.1276], ["C", 0.5, 0.3333, 0.1276], ["C", 0.6667, 0.6667, 0.1276], ["C", 0.8333, 0.0, 0.1276], ["C", 0.6667, 0.1667, 0.1276], ["C", 0.8333, 0.5, 0.1276], ["C", 0.0, 0.8333, 0.1276], ["C", 0.0, 0.3333, 0.1276], ["Si", 0.1667, 0.6667, 0.1701], ["Si", 0.3333, 0.0, 0.1701], ["Si", 0.1667, 0.1667, 0.1701], ["Si", 0.3333, 0.5, 0.1701], ["Si", 0.5, 0.8333, 0.1701], ["Si", 0.5, 0.3333, 0.1701], ["Si", 0.6667, 0.6667, 0.1701], ["Si", 0.8333, 0.0, 0.1701], ["Si", 0.6667, 0.1667, 0.1701], ["Si", 0.8333, 0.5, 0.1701], ["Si", 0.0, 0.8333, 0.1701], ["Si", 0.0, 0.3333, 0.1701], ["C", 1.0, 0.5, 0.1841], ["C", 0.1667, 0.8333, 0.1841], ["C", 0.0, 0.0, 0.1841], ["C", 0.1667, 0.3333, 0.1841], ["C", 0.3333, 0.6667, 0.1841], ["C", 0.3333, 0.1667, 0.1841], ["C", 0.5, 0.5, 0.1841], ["C", 0.6667, 0.8333, 0.1841], ["C", 0.5, 1.0, 0.1841], ["C", 0.6667, 0.3333, 0.1841], ["C", 0.8333, 0.6667, 0.1841], ["C", 0.8333, 0.1667, 0.1841], ["Si", 1.0, 0.5, 0.2268], ["Si", 0.1667, 0.8333, 0.2268], ["Si", 0.0, 0.0, 0.2268], ["Si", 0.1667, 0.3333, 0.2268], ["Si", 0.3333, 0.6667, 0.2268], ["Si", 0.3333, 0.1667, 0.2268], ["Si", 0.5, 0.5, 0.2268], ["Si", 0.6667, 0.8333, 0.2268], ["Si", 0.5, 1.0, 0.2268], ["Si", 0.6667, 0.3333, 0.2268], ["Si", 0.8333, 0.6667, 0.2268], ["Si", 0.8333, 0.1667, 0.2268], ["C", 0.1667, 0.6667, 0.241], ["C", 0.3333, 0.0, 0.241], ["C", 0.1667, 0.1667, 0.241], ["C", 0.3333, 0.5, 0.241], ["C", 0.5, 0.8333, 0.241], ["C", 0.5, 0.3333, 0.241], ["C", 0.6667, 0.6667, 0.241], ["C", 0.8333, 0.0, 0.241], ["C", 0.6667, 0.1667, 0.241], ["C", 0.8333, 0.5, 0.241], ["C", 0.0, 0.8333, 0.241], ["C", 0.0, 0.3333, 0.241], ["H", 0.1667, 0.6667, 0.2651], ["H", 0.3333, 0.0, 0.2651], ["H", 0.1667, 0.1667, 0.2651], ["H", 0.3333, 0.5, 0.2651], ["H", 0.5, 0.8333, 0.2651], ["H", 0.5, 0.3333, 0.2651], ["H", 0.6667, 0.6667, 0.2651], ["H", 0.8333, 0.0, 0.2651], ["H", 0.6667, 0.1667, 0.2651], ["H", 0.8333, 0.5, 0.2651], ["H", 0.0, 0.8333, 0.2651], ["H", 0.0, 0.3333, 0.2651], ["O", 0.7582, 0.7666, 0.8169], ["Sc", 0.1515, 0.0822, 0.8707], ["Sc", 0.4779, 0.2788, 0.8679], ["O", 0.6659, 0.3395, 0.9621], ["Y", 0.5789, 0.9711, 0.8684], ["O", 0.6629, 0.8255, 0.6545], ["O", 0.2101, 0.7272, 0.8397], ["O", 0.1648, 0.5021, 0.7045], ["O", 0.0667, 0.4405, 0.8809], ["Y", 0.8417, 0.0148, 0.9322], ["O", 0.9763, 0.6529, 0.7045], ["O", 0.9964, 0.5098, 0.964], ["O", 0.4838, 0.4884, 0.6537], ["O", 0.847, 0.5378, 0.772], ["Y", 0.7417, 0.6888, 0.8675], ["Y", 0.2954, 0.2999, 0.9254], ["O", 0.2985, 0.7943, 0.7745], ["Sc", 0.3415, 0.4832, 0.6819], ["O", 0.8435, 0.5913, 0.9026], ["O", 0.9661, 0.1791, 0.7229], ["O", 0.8076, 0.1603, 0.6541], ["Sc", 0.4527, 0.94, 0.7426], ["O", 0.1483, 0.7025, 0.9135], ["Sc", 0.6349, 0.6676, 0.7361], ["Y", 0.3691, 0.3495, 0.814], ["O", 0.671, 0.3425, 0.6533], ["O", 0.6577, 0.8456, 0.9635], ["O", 0.4669, 0.6396, 0.7118], ["O", 0.5361, 0.7457, 0.8574], ["Sc", 0.8643, 0.3906, 0.7488], ["O", 0.4718, 0.132, 0.7299], ["Y", 0.0032, 0.2569, 0.7936], ["O", 0.0146, 0.0108, 0.654], ["O", 0.9996, 0.865, 0.8779], ["O", 0.6441, 0.4956, 0.7171], ["Y", 0.0032, 0.7984, 0.9298], ["Sc", 0.963, 0.2234, 0.868], ["O", 0.3303, 0.7947, 0.7124], ["O", 0.7876, 0.2009, 0.7715], ["O", 0.5946, 0.1862, 0.8573], ["O", 0.5818, 0.4754, 0.8429], ["Sc", 0.7092, 0.5348, 0.8037], ["Sc", 0.6962, 0.5134, 0.9359], ["O", 0.4615, 0.9469, 0.9081], ["Sc", 0.5171, 0.8253, 0.6811], ["O", 0.7868, 0.0732, 0.8881], ["Sc", 0.2077, 0.1535, 0.6757], ["Y", 0.5032, 0.1576, 0.9321], ["O", 0.5524, 0.5507, 0.7757], ["O", 0.3114, 0.1252, 0.8371], ["O", 0.3007, 0.3397, 0.8637], ["Y", 0.1176, 0.4788, 0.9315], ["Y", 0.9471, 0.8355, 0.6879], ["O", 0.3328, 0.6608, 0.6553], ["Sc", 0.7769, 0.0085, 0.7411], ["Sc", 0.3206, 0.8269, 0.9394], ["O", 0.1719, 0.3432, 0.9617], ["Y", 0.3096, 0.553, 0.8631], ["O", 0.3137, 0.121, 0.8999], ["Sc", 0.6746, 0.2021, 0.8134], ["Sc", 0.1135, 0.1375, 0.7396], ["O", 0.0651, 0.4678, 0.7686], ["Sc", 0.5191, 0.673, 0.9374], ["Y", 0.3149, 0.9393, 0.817], ["O", 0.3422, 0.5361, 0.9124], ["O", 0.8258, 0.6606, 0.6538], ["O", 0.4819, 0.9963, 0.9651], ["O", 0.3275, 0.5337, 0.8134], ["O", 0.4932, 0.9739, 0.6538], ["O", 0.8785, 0.271, 0.8299], ["O", 0.7987, 0.3334, 0.7062], ["O", 0.8387, 0.1689, 0.9616], ["O", 0.8385, 0.6694, 0.9641], ["Y", 0.0565, 0.6511, 0.7958], ["O", 0.1518, 0.826, 0.6549], ["O", 0.167, 0.3199, 0.655], ["Y", 0.9743, 0.3063, 0.6833], ["O", 0.8043, 0.8489, 0.7225], ["O", 0.2939, 0.3043, 0.7101], ["O", 0.1734, 0.8485, 0.9642], ["O", 0.5138, 0.5117, 0.962], ["Y", 0.471, 0.3243, 0.745], ["Y", 0.5381, 0.7449, 0.8061], ["O", 0.132, 0.0132, 0.7098], ["O", 0.6982, 0.7332, 0.9138], ["O", 0.6218, 0.9977, 0.7109], ["O", 0.9972, 0.4998, 0.6549], ["O", 0.5474, 0.9785, 0.8162], ["O", 0.3653, 0.1607, 0.6533], ["O", 0.0986, 0.8746, 0.7985], ["O", 0.0262, 0.1186, 0.8353], ["O", 0.8853, 0.5987, 0.8321], ["O", 0.5684, 0.3047, 0.7933], ["Sc", 0.1537, 0.6759, 0.6827], ["O", 0.3358, 0.6717, 0.9628], ["Y", 0.283, 0.6086, 0.7449], ["Y", 0.5833, 0.1572, 0.6843], ["Y", 0.0212, 0.6227, 0.8709], ["O", 0.0676, 0.1697, 0.9027], ["O", 0.9439, 0.0407, 0.7739], ["O", 0.9917, 0.9786, 0.9607], ["O", 0.2504, 0.2637, 0.7721], ["Sc", 0.9585, 0.9338, 0.8092], ["Sc", 0.788, 0.5021, 0.6846], ["O", 0.5352, 0.3678, 0.9098], ["O", 0.5817, 0.8353, 0.7597], ["O", 0.346, 0.1798, 0.9619]]}, "definitions": "The barrier for holes is the channel's valence edge less the insulator's, and that for electrons is the insulator's conduction edge less the channel's. By our own rule, the glass's valence edge passes over one filled level for every 20 anions, which in oxides usually puts it 0.2 to 0.7 eV under the highest, and with nitrogen can put it further. Its conduction edge passes over up to as many empty levels that are spread over fewer than ten atoms.", "run_times": ["r²SCAN and HSE06 on the channel's crystal (8 atoms): 8 s on 16 vCPUs (Intel Xeon).", "melt, quench and vibrations of the glass with PET-MAD, 6 runs (100 atoms): 1,968 to 2,043 s each on 4 vCPUs (AMD EPYC).", "r²SCAN relaxation of the glass in the DFT code, 6 runs (100 atoms): 74 to 296 s each on 16 vCPUs (AMD EPYC).", "levels of the glass in the DFT code, once with HSE06 and twice with dielectric-dependent PBE0, 6 runs (100 atoms): 212 to 437 s each on 16 vCPUs (AMD EPYC, Intel Xeon).", "melt and quench of the insulator on the channel with PET-MAD, 10 runs (275 atoms): 1,069 to 1,766 s each on 16 vCPUs (AMD EPYC).", "r²SCAN relaxation of the stack in the DFT code, 10 runs (371 atoms): 182 to 312 s each on 16 vCPUs (AMD EPYC, Intel Xeon)."]}